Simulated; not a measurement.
{"formula": "YTaO4", "space_group": "P2/c", "property": "point defect", "of": {"defect": "Ta vacancy"}, "method": {"name": "r²SCAN supercell at one k-point, searched from several starting structures in PBEsol, corrected for its size, and set against HSE06's band edges", "program": "VASP 6.6.1, with our DFT code for the band edges and the permittivity, and pydefect 0.10.1 for the correction", "known_error": "This sort of defect wasn't checked systematically, but donors' levels deeper than 0.1 eV were 0.4 eV from measured ones on average, and anion vacancies' 0.6 eV; formation energies were 0.5 eV off for Schottky and Frenkel pairs, nearly all in halides, and a like calculation of neutral oxygen vacancies was 0.8 eV off."}, "notes": ["Charges from +3 to −5 were calculated, in a supercell of 72 atoms whose images lie 9.5 Å apart. There, at one mean-value k-point, away from Γ, VASP relaxed 82 defect structures with PBEsol, and then, with r²SCAN, the best at each charge that the defect held. A relaxation stops, often at its first step in the second functional, once it is predicted to gain under 4 meV more in the first or 8 meV in the second, and that gain is counted. One that runs out of steps may have up to 50 meV left. The size correction (after Kumagai and Oba) uses a static permittivity of 13 to 21 by axis.", "The remaining notes are on the crystal's structure and ground state.", "In a wide-gap oxide of Ti, V, Nb, Ta, Mo or W, the gap in r²SCAN is typically 0 to 15% below the measured edge of absorption, by our tests."], "caution": "Some of these results are doubtful; see the notes after them.", "values": {"host_band_gap_eV": 5.67, "stable_charges": null, "transition_levels": [{"charges": "+3/+2", "above_valence_band_eV": 0.24, "below_conduction_band_eV": 5.43}, {"charges": "+2/+1", "above_valence_band_eV": null, "below_conduction_band_eV": null}, {"charges": "+1/0", "above_valence_band_eV": null, "below_conduction_band_eV": null}, {"charges": "0/-1", "above_valence_band_eV": 2.22, "below_conduction_band_eV": 3.46}, {"charges": "-1/-5", "above_valence_band_eV": 2.71, "below_conduction_band_eV": 2.96}], "formation_energy_with_fermi_level_at_valence_band_top_eV": {"+3": 3.16, "+2": 3.4, "+1": null, "0": 5.87, "-1": 8.08, "-2": 10.91, "-3": 13.78, "-5": 18.94}, "formation_energy_with_fermi_level_in_mid_gap_eV": 4.76, "growth_for_these_energies": {"favours_the_defect": "most", "chemical_potentials_from_elements_at_0_K_eV": {"Ta": -8.88}, "in_equilibrium_with": ["O₂ gas at 1000 K and 1 bar", "solid Y₃TaO₇ from the Materials Project"]}, "opposite_growth": {"chemical_potentials_from_elements_at_0_K_eV": {"Ta": 0.0}, "in_equilibrium_with": ["elemental Ta"], "adds_to_formation_energy_eV": 8.88}, "unpaired_electrons": {"+3": 0, "+2": 1, "+1": 0, "0": 1, "-1": 0, "-5": 0}}, "structure": {"cell": {"a": 5.115, "b": 5.459, "c": 5.305, "beta": 96.46}, "sites": [["Y", "2e", 0, 0.234, 0.25], ["Ta", "2f", 0.5, 0.6947, 0.25], ["O", "4g", 0.2512, 0.0841, 0.5994], ["O", "4g", 0.2683, 0.4367, 0.9925]], "relaxed_in": "r²SCAN", "starting_structure": "a measured one from the Crystallography Open Database"}, "ground_state": {"method": "r²SCAN", "program": "our DFT code", "energy_above_hull_meV_per_atom": 0, "magnetic_order": "none"}, "notes_on_the_results": {"notes": ["Aligned by the mean electrostatic potential, HSE06's valence-band top lies 0.73 eV below r²SCAN's, and its conduction-band bottom 0.38 eV above r²SCAN's, whose gap is 4.56 eV with the supercell's settings. These values leave out spin–orbit coupling, which narrows the ground state's gap by 0.03 eV. Unless it is said below, a deep level stays put while those edges move, so its depth changes by that edge's shift.", "The level (−1/−5) takes more than one electron at once (negative U), and there the charge −2 lies 0.12 eV higher, −3 lies 0.27 eV higher and −4 lies 0.16 eV higher with its hole self-trapped (and its self-interaction taken out).", "At a charge of −5, its 6 nearest O (at first 1.87 to 2.21 Å away) move by 0.1 to 0.6 Å outwards. At a charge of −1, one O atom nearby moves 2.0 Å, into the empty site, and then has 2 O at 1.43 to 1.51 Å. At a charge of 0, with one unpaired electron and 86% of the atoms' spin on three O, one O atom nearby moves 2.0 Å, into the empty site, and then has 2 O at 1.33 to 1.40 Å. At a charge of +2, with one unpaired electron and 69% of the atoms' spin on two O, one O atom nearby moves 2.0 Å, into the empty site, and then has 2 O at 1.34 to 1.39 Å, and 5 atoms have between them formed 3 O–O bonds of 1.34 to 1.49 Å. At a charge of +3, one O atom nearby moves 2.1 Å, into the empty site, and then has 2 O at 1.32 to 1.37 Å, while one other O atom moves 1.4 Å, and 5 atoms have between them formed 3 O–O bonds of 1.32 to 1.37 Å.", "At a charge of +1 it or the atoms near it can rearrange, but the best such structure that was found misses being stable by 0.24 eV where it comes nearest: one O atom nearby moves 2.3 Å, into the empty site, and then has 2 O at 1.34 Å.", "At a charge of −1 the defect can capture an electron from the conduction-band bottom, which frees 2.84 eV. Its luminescence isn't settled, since with the atoms held the charge of −2 didn't stay on the defect, so these numbers are only for information. The atoms then move, by 5.3 amu^½ Å in mass-weighted distance, and give 2.96 eV to phonons, which is more than that, so it gives off no light. Of that relaxation, 0.15 eV is the correction for the cell's size, mostly for the ions' polarisation beyond it. The motion and its forces are only those within the cell. By the forces that set off that motion, the phonons' mean energy is 12 meV, and so the Huang–Rhys factor is 253. The two states' parabolas cross 0.00 eV up, which is the classical barrier to capture without light. Any error in HSE06's gap passes into these energies. This capture is at the level (−1/−2), 2.83 eV above the valence-band top and 2.84 eV below the conduction-band bottom. That isn't among the levels above, since the state at a charge of −2 misses being stable by 0.12 eV where it comes nearest. In that state, with one unpaired electron and 70% of the atoms' spin on one O, one O atom nearby moves 1.6 Å, into the empty site, and then has 1 O at 1.37 Å.", "At a charge of +1 at least one starting structure didn't settle, or rearranged the whole cell, and is left out. At a charge of −3 or above, the vacancy's holes can bond the anions around it in many ways. So further starting structures brought those anions together, or moved one towards the empty site. The most promising new structures, if any, were also relaxed in r²SCAN, and count where it finds them clearly lower. A still lower one isn't ruled out. That near the valence-band top, and at so high a charge, (+3/+2) may not lie in the gap at all, given the error of the correction for the cell's size. At a charge of −5 the correction for the cell's size is 3.6 eV. It takes the charge as a point, and hasn't been tested here at so high a charge, so what rests on that state is less sure than usual.", "The closed shell at a charge of +1 came out unstable beside a stable open one, from whose structure it wasn't started. So a lower form or spin of it may have been missed, and its energy and levels aren't settled. With the Fermi level at the conduction-band bottom, Y on Ta's site and a distant vacancy of Y together cost 1.4 eV less, so there this vacancy may turn into such a pair.", "These numbers aren't settled, and are only for information. The charges that came out stable are +3, +2, 0, −1 and −5. With the Fermi level at the valence-band top, the formation energy came out at 4.88 eV at a charge of +1. Counted from the valence-band top, the runs put the level (+2/0) at 1.23 eV.", "With the Fermi level at the valence-band top, the formation energy is 16.39 eV at a charge of −4. By these runs that charge is never stable.", "O₂ is taken as no richer than at 1000 K and 1 bar, and all else is at 0 K. With the Fermi level less than 1.89 eV below the conduction-band bottom its energy is below zero, so it would form until it had pushed the Fermi level back.", "The size correction reaches 3.6 eV, so the energy at a charge of −3 and −5 is less sure. The level (+3/+2) lies inside r²SCAN's own valence band, and would leave the gap if it moved with that edge to HSE06's. By this method, the last hole at a charge of +3 is bound hardly more deeply, if at all, than one that traps itself in the perfect crystal, which gains 0.50 eV with its self-interaction avoided. So it may belong or pass to the host, and that charge may not be stable. Only the nearest neighbours are listed, so longer bonds may be left out. In such a compound of Ta, HSE06's gap may be too wide as well as too narrow, and the levels' depths err with it. The edges' error also passes into the formation energies of charged states, and of those with a shallow or localised carrier."]}, "run_times": {"this_property": ["Our DFT code, r²SCAN single point (12 atoms, 72 k-points): 7 s on 4 vCPUs (AMD EPYC).", "Our DFT code, HSE06 single point with band energies (12 atoms, 40 k-points, bands at 4 k-points): 84 s on 16 vCPUs (Intel Xeon).", "Our DFT code, r²SCAN single point with band energies (12 atoms, 126 k-points, bands at 4 k-points): 8 s on 4 vCPUs (AMD EPYC).", "Our DFT code, r²SCAN DFPT Γ-point phonons, permittivity and Born charges with their ground state (12 atoms, 72 k-points, further k-points of its own for the field's response): 16 s on 16 vCPUs (AMD EPYC).", "pydefect, finite-size charge corrections, 100 runs: 2 to 6 s each on 4 vCPUs, summing to 3.9 min.", "Its runs, timed or not, include those on the perfect crystal, and any on an element, but not those behind its hull of competing phases."]}}